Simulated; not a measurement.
{"formula": "Ca3Ni8Pt", "space_group": "R-3m", "property": "relaxed structure and formation energy", "method": {"name": "r²SCAN", "program": "dft", "known_error": "On magnetic metals in our tests, it missed measured formation enthalpies by 0.08 eV per atom and volumes by 2% on average. Its competing phases and elements may have used any of our builds. Put on one zero, their energies agreed within 0.13 meV per atom in nine of ten, but about one magnetic run in fifty ended in another state."}, "notes": ["A learned potential took the relaxation's first steps, and DFT finished it. No distortion of lower symmetry was looked for, except any that an order of spins or orbitals brings, so the crystal may be unstable against one.", "The values with spin–orbit coupling rest on a further run, with no atom moved and the spins started along c. All the others leave it out.", "The hull is built from a list of measured and predicted phases of these elements, in the same method. Most of those were relaxed by a learned potential and then loosely by DFT, which in a few left the potential's cell as it was.", "In our tests the cohesive energies of 22 transition metals missed by 0.4 eV per atom on average, and a compound carries its elements' errors in proportion.", "The states at the Fermi level are averaged over about 0.1 eV.", "A label such as Ca1 counts that element's sites, in the structure's order.", "The formation energy is relative to fcc Ca, ferromagnetic fcc Ni and fcc Pt.", "Our list of phases has no other structure of this formula, so none was compared.", "r²SCAN can give a metal moments that are too large, or that the real one lacks, and can choose the wrong order."], "caution": "Some of these results are doubtful; see the notes after them.", "values": {"formation_energy_eV_per_atom": -0.255, "energy_above_hull_meV_per_atom": 0, "cohesive_energy_eV_per_atom": 4.35, "band_gap_eV": 0.0, "states_at_fermi_level_per_eV_per_atom": 0.64, "unenhanced_sommerfeld_coefficient_mJ_per_K2_per_mol_of_atoms": 1.52, "density_g_per_cm3": 7.42, "volume_Å3_per_atom": 14.64, "magnetic_order": "ferromagnetic", "kind_of_order_is_decided_in_this_method": false, "net_moment_μB_per_formula_unit": 3.18, "formation_energy_with_spin_orbit_eV_per_atom": -0.251, "band_gap_with_spin_orbit_eV": 0.0, "states_at_fermi_level_with_spin_orbit_per_eV_per_atom": 0.67, "dimensions_of_bonding": 3, "is_polar": false, "nearest_neighbours_Å": {"Ni–Ni": 2.38, "Ni–Pt": 2.62, "Ca–Ni": 2.87}, "neighbours": {"Ca1": "18 Ni (6 at 2.87 and 12 at 3.14 Å) and 2 Ca at 3.42 Å", "Ca2": "9 Ni (6 at 2.90 and 3 at 3.22 Å), 3 Pt at 2.95 Å and 4 Ca (3 at 3.18 and 1 at 3.42 Å)", "Ni1": "9 Ni (3 at 2.38, 3 at 2.42 and 3 at 2.87 Å) and 3 Ca at 2.87 Å", "Ni2": "6 Ni at 2.38 to 2.49 Å, 1 Pt at 2.62 Å and 5 Ca (2 at 2.90, 2 at 3.14 and 1 at 3.22 Å) [icosahedron]", "Pt": "6 Ni at 2.62 Å and 6 Ca at 2.95 Å [icosahedron]"}, "lowest_mixture_of_other_formulas": [{"formula": "Ca2Ni7", "space_group": "R-3m", "share_of_atoms": 0.562, "formation_energy_eV_per_atom": -0.105, "structure_is_from": "the Materials Project"}, {"formula": "Ni", "share_of_atoms": 0.229}, {"formula": "Ca3Pt2", "space_group": "R-3", "share_of_atoms": 0.208, "formation_energy_eV_per_atom": -0.911, "structure_is_from": "the Materials Project"}], "energy_above_that_mixture_meV_per_atom": -6}, "structure": {"cell": {"a": 4.965, "c": 24.689}, "sites": [["Ca", "3a", 0, 0, 0], ["Ca", "6c", 0, 0, 0.1387], ["Ni", "6c", 0, 0, 0.3325], ["Ni", "18h", 0.1665, 0.8335, 0.2554], ["Pt", "3b", 0, 0, 0.5]], "relaxed_in": "r²SCAN", "before_relaxation": {"source": "a calculated one from the Open Quantum Materials Database", "space_group": "R-3m", "cell": {"a": 5.004, "c": 24.665}, "sites": [["Ca", "3a", 0, 0, 0], ["Ca", "6c", 0, 0, 0.1393], ["Ni", "6c", 0, 0, 0.3327], ["Ni", "18h", 0.1659, 0.8341, 0.2546], ["Pt", "3b", 0, 0, 0.5]]}}, "notes_on_the_results": {"notes": ["The relaxed crystal is itself among the listed phases, one from OQMD.", "The magnetic order is undecided, since the lowest states are too close to rank with confidence."]}, "run_times": {"relaxation_and_ground_state": ["The learned potential PET-OMat, first guess at the structure, which DFT may not use (12 atoms): 8 s on 4 vCPUs (AMD EPYC).", "r²SCAN single point, 11 runs: from 11 s (12 atoms, 256 k-points, light settings) to 3.7 min (24 atoms, 128 k-points, spin-polarised, light settings) on 4 vCPUs, summing to 7.8 min.", "r²SCAN single point, 22 runs (spin-polarised): from 13 s (12 atoms, 256 k-points, light settings) to 41 s (24 atoms, 256 k-points) on 16 vCPUs (AMD EPYC), summing to 9.1 min.", "r²SCAN relaxation (12 atoms, 256 k-points, spin-polarised, 5 steps): 52 s on 4 vCPUs (Intel Xeon 6975P-C).", "r²SCAN single point (24 atoms, 128 k-points, spin-polarised, light settings): 1.8 min on 4 vCPUs (AMD EPYC 9R45).", "r²SCAN single point, 3 runs (12 atoms, 256 k-points, spin-polarised, light settings): 44 s to 10 min each on 16 vCPUs (AMD EPYC), summing to 12 min.", "r²SCAN single point (24 atoms, 128 k-points, spin-polarised, light settings): 5.3 min on 32 vCPUs (AMD EPYC).", "r²SCAN single point with band energies (12 atoms, 512 k-points, bands at 150 k-points, spin-polarised): 65 s on 4 vCPUs (Intel Xeon 6975P-C).", "r²SCAN single point with density of states (12 atoms, 108 k-points, 864-point k-mesh for the density of states, spin-polarised): 36 s on 4 vCPUs (Intel Xeon 6975P-C).", "r²SCAN+SOC single point with density of states (12 atoms, 108 k-points, 864-point k-mesh for the density of states): 5 s on one H100 GPU.", "Together these used 9.3 vCPU-hours and 5 s of an H100."]}}